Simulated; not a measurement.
{"formula": "C16H18", "space_group": "C2/c", "property": "refractive index and optical absorption", "method": {"name": "r²SCAN+rVV10 by independent particles, moved to HSE06's gap, without excitons, local fields, phonons or spin–orbit coupling", "program": "dft", "known_error": "In our tests on three crystals of molecules or rare-gas atoms the refractive index was 6 to 9% too high, partly because their relaxed cells are denser than the measured ones."}, "notes": ["Local fields, which are strong in a molecule or a molecular ion, would lower the index most along its bonds, and can halve the birefringence.", "The onsets rest on HSE06's gap, which is too narrow in such crystals, and leave out excitons, which lower a real edge and so take back much of that error, or reverse it. In our two tests, that gap lay 0.3 and 0.4 eV above the measured edge of absorption.", "Coordinates of k are in the reciprocal axes of the conventional cell.", "The remaining notes are on the crystal's structure and ground state.", "In a crystal of molecules, the gap in r²SCAN+rVV10 was typically 35 to 45% narrower than by G₀W₀ in our tests."], "values": {"refractive_index_at_long_wavelengths": 1.75, "electronic_permittivity": 3.06, "refractive_index_at_589_nm": 1.78, "refractive_index_at_589_nm_by_polarisation": {"along b": 1.71, "along a": 1.81, "along c": 1.82}, "birefringence_at_long_wavelengths": 0.101, "birefringence_at_589_nm": 0.114, "abbe_number": 32, "onset_of_direct_absorption_at_1_per_μm_eV": 5.11, "onset_above_band_gap_eV": 0.04, "onset_of_direct_absorption_at_10_per_μm_eV": 5.16, "direct_absorption_at_589_nm_per_μm": 0, "efficiency_of_an_ideal_solar_cell_0.5_μm_thick_by_direct_absorption_percent": 0.0}, "structure": {"cell": {"a": 10.279, "b": 5.471, "c": 19.202, "beta": 91.58}, "sites": [["C", "8f", 0.111, 0.249, 0.4998], ["C", "8f", 0.1351, 0.0181, 0.8859], ["C", "8f", 0.1447, 0.4837, 0.1138], ["C", "8f", 0.1663, 0.1435, 0.3217], ["C", "8f", 0.1796, 0.1233, 0.4497], ["C", "8f", 0.1838, 0.3757, 0.5501], ["C", "8f", 0.1826, 0.3554, 0.6781], ["C", "8f", 0.2455, 0.2089, 0.8819], ["H", "8f", 0.0054, 0.2483, 0.4997], ["H", "8f", 0.0356, 0.0861, 0.8862], ["H", "8f", 0.0448, 0.4174, 0.1132], ["H", "8f", 0.1253, 0.0609, 0.2741], ["H", "8f", 0.1253, 0.3266, 0.3262], ["H", "8f", 0.1421, 0.1717, 0.6735], ["H", "8f", 0.1457, 0.4381, 0.7254], ["H", "8f", 0.2435, 0.3087, 0.8326], ["H", "8f", 0.2478, 0.337, 0.9256]], "relaxed_in": "r²SCAN+rVV10", "starting_structure": "a measured one from the Crystallography Open Database"}, "ground_state": {"method": "r²SCAN+rVV10", "program": "dft", "energy_above_hull_meV_per_atom": 120, "magnetic_order": "none"}, "notes_on_the_results": {"notes": ["Every transition is moved up by 0.77 eV, which makes the least direct gap 5.11 eV, as in HSE06. The band gap in HSE06 is 5.08 eV, and without phonons nothing is absorbed between the two.", "The transition across r²SCAN+rVV10's least direct gap, at the zone-boundary point k = (1, 0, 0), is allowed: its Kane energy 2|p|²/m is 2.03 eV, as a mean over polarisations. That is summed over the 2 transitions within about 0.03 eV of the lowest.", "The polarisations' onsets lie close together: their spread, from where one reaches 1 per μm to where all do, is 0.03 eV.", "Up to 12 eV, the mean ε₂, smoothed by 0.1 eV, has peaks of 3.5 at 5.4 eV, 3.3 at 6.2 eV and 0.50 at 7.4 eV.", "The remaining notes are on the crystal's structure and ground state.", "Its volume ends 5% smaller than in the measured structure from which it began. The calculation leaves out thermal and zero-point expansion."]}, "run_times": {"this_property": ["HSE06 single point with band energies (68 atoms, 12 k-points, bands at 4 k-points): 29 s on 16 vCPUs (Intel Xeon).", "r²SCAN+rVV10 single point with independent-particle optics (68 atoms, 30 k-points, 227 bands, k·p interpolation between the k-points): 72 s on 16 vCPUs (Intel Xeon).", "r²SCAN+rVV10 single point with independent-particle optics (68 atoms, 30 k-points, 1 k-point for the optics, 96 empty bands): 42 s on 16 vCPUs (Intel Xeon).", "Together these used 38 vCPU-minutes."]}}